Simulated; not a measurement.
{"step": "Ru(dmpd)2* + O* → Ru(CH3C(CH)CHC(CH2)CH3)(dmpd)* + OH*", "covered_by": "O*, 12 in the cell, or 7.5 a nm²", "abbreviations": {"dmpd": "2,4-dimethylpentadienyl, C7H11"}, "face": "Ru(0001)", "about": "Part of a network of reactions for the thermal atomic layer deposition of Ru on itself. The slab was cut from the crystal at rev-vdW-DF2's lattice (a = 2.711, c = 4.276 Å), and is 6.4 Å thick, with its lowest 50% of atoms held. In rev-vdW-DF2's tests of this slab with Cl, CO and an adatom, a finer k-mesh than the energies' moved an energy of adsorption by up to 0.01 eV (0.5%), a wider cell (where the site was the same) by 0.01 eV (0.6%), and more held layers by 0.07 eV (3.3%), where the percentages are of those energies' mean size.", "method": "Plane-wave PAW DFT in our DFT code. rev-vdW-DF2 made the structures and vibrations, from starts that learned potentials proposed, and r²SCAN+rVV10, optB88-vdW and RPBE are single points on those structures. optB88-vdW is close kin to rev-vdW-DF2, so their agreement shows little. RPBE has no dispersion, so it binds large fragments too weakly, to the slab and to each other. A star marks what is adsorbed. Energies are electronic, with no zero-point energy unless they say so. PET-MAD ran with D3 dispersion. The slab is Ru100, with its lowest 50 atoms held, in a cell of 1.59 nm² by 27.5 Å, with a dipole correction. Its k-mesh is 2×2 shifted for structures and 3×3 shifted for energies, which are extrapolated from a Gaussian smearing of 0.2 eV. Each energy had a search for lower electronic states. rev-vdW-DF2's also tested for a magnet, and the other methods have spin only where it found one. In a bond or a structure the slab's atoms are marked (s) and the layer's (l), and z is from the slab's highest atom under the layer alone. Atoms count as bonded within 1.22 times the sum of their covalent radii plus 0.1 Å, and hollows of different stacking aren't told apart. Wavenumbers are with the slab held still, so by the reduced mass the stretch of a bond to one of its atoms is too low, by up to about half where that atom is much the lighter. The layer is held still too, so the stretch of a heavy atom's bond to one of its light atoms can be several times too low. The layer's copies are spectators, and whatever the equation names is added to them. Every structure has that same count, which stay whole on the slab but are arranged anew, and its energy is taken against the layer alone, as its own search arranged it, which needn't be the lowest way. What is added can squeeze the spectators into the rest of a small cell, which can cost more than on a wide face at this coverage. Only a metal atom that is added, bare or in a complex, may bond to spectators, and not if one of its ligands is their like. Any other bond to one counts as another species, and so as another step. Whether such a layer would form, or last at a process's temperature, isn't tested here. Each reactant and product is at its lowest found, in a cell of its own with the whole layer. But Ru(dmpd)2* was sought by landing the free molecule, so a lower form may lie behind a barrier. A path may pass through such a form, and the values still count from the given one.", "the_layer_alone_in_rev-vdW-DF2": {"copies_by_their_bonds": {"O to 3 Ru": 12}}, "search": "The learned potential PET-MAD began 18 scans and 40 guesses with the bonds half made, tried tops in 64 further arrangements of the spectators, and refined the lowest. A further search put DFT's top on the clean face among the spectators. DFT tried only the lowest few paths, and a lower one may exist. Moves between sites, of the spectators too, are taken to be faster than the step.", "known_errors": ["Against 15 barriers of small molecules on Ru, Rh, Ir and NiAl, derived from measurements (three are those of functionals that match molecular beams, one of them RPBE), the mean absolute error was 0.41 eV (46% of the mean size) in rev-vdW-DF2, 0.50 (55%) in r²SCAN+rVV10, 0.35 (39%) in optB88-vdW and 0.16 (18%) in RPBE. On average rev-vdW-DF2 put the 7 from the gas 0.56 eV (77%) too low, the 5 splittings on the surface 0.29 eV (31%) too low and the 3 recombinations 0.28 eV (22%) too high. In rev-vdW-DF2, 29 differences between them of over 0.2 eV (0.87 on average) were 58% off, and 86% had the right sign. So rev-vdW-DF2 missed our pass mark (0.2 eV and 25%, with differences under 50% off and 85% right in sign). RPBE met it. Trends between faces are barely tested. No measured case had a halogen, a precursor or a large ligand, or was on Mo or a silicide.", "In all 26 whole reactions that were checked against tabulated enthalpies (of metal halides, carbonyls and RuO₄), all four methods put the way from the gaseous precursor to the film too far uphill, by a mean 1.6 to 1.9 eV a molecule (47% to 57% of the mean size). Their spread doesn't show this error, and how it's shared among the steps is unknown.", "That check is of clean faces. Among spectators only two values were checked, water's binding among O on Ru and CO's barrier to burning among O on Rh (with 0.44 of a layer, against the measured 0.5), and the mean absolute error was 0.18 eV (20% of the mean size) in rev-vdW-DF2, 0.33 (37%) in r²SCAN+rVV10, 0.18 (21%) in optB88-vdW and 0.27 (30%) in RPBE. These are too few for a pass.", "A lower arrangement may exist. A fragment that is no step's reactant has seldom had such a start.", "Of 161 random states and tops on covered faces, a search twice as long from another seed found one lower by over 0.1 eV for 29 (18%), by 1.12 eV at most, and only a higher one for 25. It found one for 1 of the 2 that had none.", "In 14 random cases with no spin in the narrower cells, VASP's r²SCAN+rVV10 gave the saddles' heights over their two ends within 0.008 eV of this program's on average (1.0% of their mean size), and 0.04 eV at worst."], "outcome": "The top is a saddle that was converged on DFT's forces, with a negative curvature along its mode. DFT relaxations from its two sides gave the structures before and after it. Those could stop at 0.05 eV/Å, so either may be a shelf and no true minimum.", "top_above_the_reactants_eV": {"covered": {"rev-vdW-DF2": 1.08, "r²SCAN+rVV10": 0.91, "optB88-vdW": 1.33, "RPBE": 2.04, "range": "1.13 eV, 84% of their mean size (0.42 eV without RPBE)"}, "clean": {"r²SCAN+rVV10": 1.64, "optB88-vdW": 1.54, "RPBE": 1.56}}, "rise_of_the_top_from_the_clean_face_eV": {"r²SCAN+rVV10": 0.63, "optB88-vdW": 0.63, "RPBE": 0.96, "signs": "agree"}, "rates": {"about": "By transition-state theory, at kT/h over the highest in free energy of the top and the two sides, with no tunnelling, diffusion or count of equivalent paths. Where two fragments meet, a constant is per site, and is to be multiplied by both coverages. The adsorbate's atoms vibrate harmonically on a rigid slab, with imaginary modes and those under 50 cm⁻¹ raised to that, which understates the entropy of what is loosely bound. They leave out the layer's own vibrations and the entropy of its arrangements. The products apart have no energy here, so no rise to them is counted.", "°C": [200, 300, 400], "forward": {"rev-vdW-DF2_zero_point_change_to_the_top_eV": -0.25, "rev-vdW-DF2_prefactor_over_the_top_at_300_°C_per_s": "5.4e+12", "log10_rate_constant_per_s": {"rev-vdW-DF2": [3.8, 5.4, 6.6], "r²SCAN+rVV10": [5.6, 6.9, 7.9], "optB88-vdW": [1.2, 3.3, 4.8], "RPBE": [-6.4, -3.0, -0.6], "range": [12.0, 9.9, 8.5], "range_without_RPBE": [4.4, 3.6, 3.1]}}}, "in_rev-vdW-DF2": {"apart": {"Ru(dmpd)2*": "C to 1 Ru", "O*": "O to 3 Ru"}, "along_the_path": {"before": {"eV_against_the_top_on_the_structures_mesh": -0.89, "parting_C13–H15_Å": 1.11, "forming_H15–O38_Å": 2.49, "bonded": "C to 1 Ru (×3); O to 3 Ru"}, "top": {"eV_against_the_top_on_the_structures_mesh": 0.0, "parting_C13–H15_Å": 1.35, "forming_H15–O38_Å": 1.29, "bonded": "C to 1 Ru (×3); H to 1 Ru; O to 2 Ru"}, "after": {"eV_against_the_top_on_the_structures_mesh": -0.44, "parting_C13–H15_Å": 2.06, "forming_H15–O38_Å": 0.99, "bonded": "C to 1 Ru (×3); O to 2 Ru"}}, "at_the_top": {"bonds_to_the_slab_Å": {"C2–Ru(s)": [2.21], "C10–Ru(s)": [2.44], "C13–Ru(s)": [2.28], "H19–Ru(s)": [1.98], "O38–Ru(s)": [2.03, 2.1]}, "own_bonds_Å": {"Ru1–C2": 2.43, "Ru1–C5": 2.2, "C2–C5": 1.44, "C5–C6": 1.5, "Ru1–C10": 2.25, "C5–C10": 1.45, "Ru1–C12": 2.24, "C10–C12": 1.47, "Ru1–C13": 2.26, "C12–C13": 1.44, "C13–H15": 1.35, "C12–C16": 1.51, "Ru1–C20": 2.14, "Ru1–C23": 2.21, "C20–C23": 1.45, "C23–C24": 1.5, "Ru1–C28": 2.16, "C23–C28": 1.42, "Ru1–C30": 2.17, "C28–C30": 1.47, "Ru1–C31": 2.24, "C30–C31": 1.41, "C30–C34": 1.5}, "bader_charge_e": -0.41, "bader_charges_e": {"Ru1": 0.74, "C2": -0.23, "C5": -0.07, "C6": 0.01, "C10": -0.2, "C12": -0.09, "C13": -0.44, "C16": -0.01, "C20": -0.13, "C23": -0.06, "C24": 0.04, "C28": -0.12, "C30": -0.06, "C31": -0.11, "C34": 0.04, "O38": -0.92}, "work_function_eV": {"the_layer_alone": 6.06, "with_it": 4.07}, "wavenumbers_cm-1": "1399i 33 44 61 79 89 94 112 141 158 167 176 177 190 212 227 252 268 278 291 302 321 336 347 353 363 382 400 411 417 425 434 440 447 483 496 526 531 569 584 602 625 748 787 811 823 852 855 859 879 887 914 940 949 958 961 966 972 978 985 998 1004 1013 1013 1035 1047 1089 1177 1184 1227 1275 1284 1293 1326 1330 1342 1348 1359 1365 1372 1382 1388 1408 1412 1419 1430 1431 1436 1439 1452 1455 1468 1485 2520 2624 2888 2941 2943 2964 2974 2979 2995 2995 3015 3027 3030 3038 3043 3045 3046 3051 3056 3105 3112", "to_the_nearest_spectators_Å": ["H14–O(l) 2.34", "H4–O(l) 2.38", "H19–O(l) 2.65"]}}, "notes": ["Some of the clean face's values are from a cell of another width."], "run_times": ["a search for a fragment's layers with the learned potential PET-MAD (137 atoms): 3,325 s on 16 vCPUs (AMD EPYC).", "anneals by molecular dynamics, and relaxations with a learned potential, and not DFT (112 atoms): 113 s on one shared H100.", "relaxations with a learned potential, and not DFT (112 atoms): 1 s on one shared H100.", "rev-vdW-DF2 relaxation of a slab in our DFT code, 4 runs (112 atoms): 83 to 99 s each on 16 vCPUs (AMD EPYC).", "rev-vdW-DF2 single point on a slab in our DFT code, with a search for lower electronic states, 3 runs (112 atoms): 66 to 700 s each on 16 vCPUs (AMD EPYC).", "a search for a fragment's poses with the learned potential PET-MAD (137 atoms): 585 s on 16 vCPUs (AMD EPYC).", "a search for a step's saddles with the learned potential PET-MAD, 3 runs (138 to 150 atoms): 424 to 2,859 s each on 16 vCPUs (AMD EPYC).", "a search for a fragment's poses among spectators with the learned potential PET-MAD (149 atoms): 467 s on 16 vCPUs (AMD EPYC).", "rev-vdW-DF2 search for a saddle and its ends in our DFT code, with the learned potential PET-MAD choosing the steps, 3 runs (150 atoms): 1,486 to 10,716 s each on 16 vCPUs (AMD EPYC, Intel Xeon).", "r²SCAN+rVV10 single point on a slab in our DFT code, with a search for lower electronic states, 2 runs (112 to 150 atoms): 411 to 1,438 s each on 16 vCPUs (AMD EPYC, Intel Xeon).", "optB88-vdW single point on a slab in our DFT code, with a search for lower electronic states, 2 runs (112 to 150 atoms): 93 to 226 s each on 16 vCPUs (AMD EPYC, Intel Xeon).", "RPBE single point on a slab in our DFT code, with a search for lower electronic states, 2 runs (112 to 150 atoms): 111 to 135 s each on 16 vCPUs (AMD EPYC, Intel Xeon).", "a run of our DFT code that needed more memory (150 atoms): 460 s on 16 vCPUs (AMD EPYC).", "rev-vdW-DF2 single point on a slab in our DFT code, with a search for lower electronic states (150 atoms): 1,725 s on 32 vCPUs (Intel Xeon).", "rev-vdW-DF2 force constants of an adsorbate by finite differences in our DFT code, 7 runs (150 atoms): 1,231 to 7,616 s each on 16 vCPUs (AMD EPYC, Intel Xeon)."]}